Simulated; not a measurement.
{"formula": "Hf2Cr3Si", "space_group": "P6_3/mmc", "property": "plasma frequency and Fermi velocity", "method": {"name": "r²SCAN", "program": "The DFT code and BoltzTraP2 26.3.1", "known_error": "In our tests on 28 metals, its plasma frequencies missed the measured ones by 13% in the median and were mostly too high, most of all in the magnets Fe and FeSn, at 1.7 and 2.6 times the measured."}, "notes": ["BoltzTraP2 interpolated the bands from 207 irreducible k-points. The sums over the Fermi surface are at 300 K, without spin–orbit coupling, averaged over magnetic domains. The plasma frequency is Drude's, unscreened. All electrons are taken to have one mean free path λ, which isn't calculated. Correlations that make electrons heavier are left out.", "These are the figures of the magnetic order that is given, and can change much with that order.", "The remaining notes are on the crystal's structure and ground state.", "r²SCAN puts the magnetic metals Cr, Fe and Co too low in energy beside many of their compounds, so one that has been made can seem unstable, most of all where that element is among its competing phases.", "r²SCAN can give a metal moments that are too large, or that the real one lacks, and can choose the wrong order."], "caution": "The crystal's structure or ground state is in some doubt; see the notes after the results.", "structure": {"cell": {"a": 5.03, "c": 8.219}, "sites": [["Hf", "4f", "1/3", "2/3", 0.0646], ["Cr", "6h", 0.8265, 0.653, 0.25], ["Si", "2a", 0, 0, 0]], "relaxed_in": "r²SCAN", "starting_structure": "a calculated one from the Materials Project"}, "values": {"plasma_frequency_eV": 2.1, "rms_fermi_velocity_1e5_m_per_s": 1.76, "resistivity_times_mean_free_path_1e-16_ohm_m2": 21.7, "lowest_plasma_frequency_eV": 2.08, "highest_plasma_frequency_eV": 2.14, "resistivity_times_mean_free_path_along_best_axis_1e-16_ohm_m2": 20.2, "resistivity_times_mean_free_path_along_worst_axis_1e-16_ohm_m2": 22.6}, "ground_state": {"method": "r²SCAN", "program": "dft", "energy_above_hull_meV_per_atom": 171, "magnetic_order": "antiferromagnetic"}, "notes_on_the_results": {"notes": ["The plasma frequency is 2.08 eV in the ab plane and 2.14 along c, with a root mean square of 2.10. On their own k-mesh, these sums have 0.82 states per eV and atom at the Fermi level.", "The resistivity times λ is 22.6 × 10⁻¹⁶ Ω m² in the ab plane and 20.2 along c, with a harmonic mean of 21.7.", "The remaining notes are on the crystal's structure and ground state.", "In its magnetic order, a distortion shifts atoms by up to 0.02 Å, which is averaged out in the structure that is given."]}, "run_times": {"this_property": ["r²SCAN single point with band energies, 3 runs (12 atoms, 500 k-points, spin-polarised): from 65 s (bands at 90 k-points) to 2.4 min (bands at 320 k-points) on 16 vCPUs (Intel Xeon), summing to 5.3 min.", "BoltzTraP2, band interpolation and Boltzmann transport, 2 runs (12 atoms, 16 bands): 7 s (90 irreducible k-points) and 7 s (207 irreducible k-points) on 4 vCPUs (AMD EPYC).", "Together these used 86 vCPU-minutes."]}}